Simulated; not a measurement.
{"formula": "Zr6MoAu", "space_group": "I4/mmm", "property": "relaxed structure and formation energy", "method": {"name": "r²SCAN", "program": "our DFT code", "known_error": "On alloys and other crystals with few anions or none in our tests, it missed measured formation enthalpies by 0.05 eV per atom and volumes by 1.5% on average. Its competing phases and elements may have used any of our builds. Put on one zero, their energies agreed within 0.13 meV per atom in nine of ten, but about one magnetic run in fifty ended in another state."}, "notes": ["A learned potential took the relaxation's first steps, and DFT finished it. No distortion of lower symmetry was looked for, except any that an order of spins or orbitals brings, so the crystal may be unstable against one.", "The values with spin–orbit coupling rest on a further run, with no atom moved. All the others leave it out. In our tests on six compounds, our DFT code and VASP differed by 0.01 eV per atom on average in the coupling's effect on the formation energy.", "The hull is built from a list of measured and predicted phases of these elements, in the same method. Most of those were relaxed by a learned potential and then loosely by DFT, which in a few left the potential's cell as it was.", "In our tests the cohesive energies of 22 transition metals missed by 0.4 eV per atom on average, and a compound carries its elements' errors in proportion.", "The states at the Fermi level are averaged over about 0.1 eV.", "A label such as Zr1 counts that element's sites, in the structure's order.", "The formation energy is relative to ω-Zr (lower in r²SCAN than its usual form), bcc Mo and fcc Au.", "Our list of phases has no other structure of this formula, so none was compared."], "structure": {"cell": {"a": 4.703, "c": 15.282}, "sites": [["Zr", "4e", 0, 0, 0.2435], ["Zr", "8g", 0, 0.5, 0.1121], ["Mo", "2a", 0, 0, 0], ["Au", "2b", 0, 0, 0.5]], "relaxed_in": "r²SCAN", "before_relaxation": {"source": "a calculated one from the Alexandria database", "space_group": "I4/mmm", "cell": {"a": 4.724, "c": 15.229}, "sites": [["Zr", "4e", 0, 0, 0.2445], ["Zr", "8g", 0, 0.5, 0.1127], ["Mo", "2a", 0, 0, 0], ["Au", "2b", 0, 0, 0.5]]}}, "values": {"formation_energy_eV_per_atom": -0.123, "energy_above_hull_meV_per_atom": 89, "cohesive_energy_eV_per_atom": 5.52, "band_gap_eV": 0.0, "states_at_fermi_level_per_eV_per_atom": 0.95, "unenhanced_sommerfeld_coefficient_mJ_per_K2_per_mol_of_atoms": 2.24, "density_g_per_cm3": 8.26, "volume_Å3_per_atom": 21.12, "magnetic_order": "none", "formation_energy_with_spin_orbit_eV_per_atom": -0.134, "band_gap_with_spin_orbit_eV": 0.0, "states_at_fermi_level_with_spin_orbit_per_eV_per_atom": 0.95, "dimensions_of_bonding": 3, "is_polar": false, "nearest_neighbours_Å": {"Zr–Au": 2.91, "Zr–Mo": 2.91, "Zr–Zr": 3.09}, "neighbours": {"Zr1": "12 Zr (4 at 3.09, 4 at 3.22 and 4 at 3.33 Å)", "Zr2": "2 Mo at 2.91 Å, 2 Au at 2.91 Å and 9 Zr at 3.09 to 3.43 Å", "Mo": "8 Zr at 2.91 Å and 4 Au at 3.33 Å", "Au": "8 Zr at 2.91 Å and 4 Mo at 3.33 Å [distorted cuboctahedron]"}, "lowest_mixture_of_other_formulas": [{"formula": "Zr3Au", "space_group": "Pm-3n", "share_of_atoms": 0.5, "formation_energy_eV_per_atom": -0.375, "structure_is_from": "the Materials Project"}, {"formula": "Zr", "share_of_atoms": 0.312}, {"formula": "ZrMo2", "space_group": "Fd-3m", "share_of_atoms": 0.188, "formation_energy_eV_per_atom": -0.13, "structure_is_from": "the Materials Project"}], "energy_above_that_mixture_meV_per_atom": 89}, "notes_on_the_results": {"notes": ["No lower state came from starting with parallel or opposed spins."]}, "run_times": {"relaxation_and_ground_state": ["The learned potential PET-MAD, first guess at the structure, which DFT may not use (8 atoms): 12 s on 4 vCPUs (AMD EPYC).", "Our DFT code, r²SCAN single point, 18 runs: from 8 s (8 atoms, 243 k-points, light settings) to 37 s (16 atoms, 128 k-points, spin-polarised, light settings) on 4 vCPUs (AMD EPYC), summing to 5.2 min.", "Our DFT code, r²SCAN relaxation (8 atoms, 243 k-points, 5 steps): 16 s on 4 vCPUs (AMD EPYC).", "Our DFT code, r²SCAN relaxation (8 atoms, 512 k-points, 5 steps): 10 s on 16 vCPUs (AMD EPYC).", "Our DFT code, r²SCAN single point with band energies (8 atoms, 288 k-points, bands at 128 k-points): 17 s on 4 vCPUs (AMD EPYC).", "Our DFT code, r²SCAN single point with density of states (8 atoms, 147 k-points, 1,176-point k-mesh for the density of states): 18 s on 4 vCPUs (AMD EPYC).", "Our DFT code, r²SCAN+SOC single point with density of states (8 atoms, 147 k-points, 1,176-point k-mesh for the density of states): 19 s on 16 vCPUs (AMD EPYC).", "Together these used 33 vCPU-minutes."]}}